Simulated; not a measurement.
{"formula": "GeV4Se8", "space_group": "I-4m2", "property": "magnetic moments under pressure", "method": {"name": "r²SCAN, from cells of slightly less and more volume with the shape and atoms relaxed, at 0 K", "program": "dft", "known_error": "In our tests of r²SCAN on three strongly magnetic metals, the net moment's fall with pressure was within 12% of the measured one in two of them, but three times too small in YFe₂, and in 29 crystals whose d ln m/d ln V was 1 or more, another meta-GGA found no magnetic order in half, and typically differed by a factor of two in the rest."}, "notes": ["The remaining notes are on the crystal's structure and ground state.", "Without a U, r²SCAN can turn an insulating sulfide or selenide with moments into a metal, as r²SCAN did GaV₄S₈ in our tests, though most such metals had no gap in HSE06 either.", "r²SCAN can give a metal moments that are too large, or that the real one lacks, and can choose the wrong order."], "structure": {"cell": {"a": 7.421, "c": 10.172}, "sites": [["Ge", "2a", 0, 0, 0], ["V", "8i", 0.2261, 0, 0.3982], ["Se", "8i", 0.244, 0, 0.6343], ["Se", "8i", 0.2742, 0, 0.1343]], "relaxed_in": "r²SCAN", "starting_structure": "a calculated one from the Materials Project"}, "values": {"log_moment_slope_with_log_volume": 0.31, "hydrostatic_bulk_modulus_GPa": 57.6}, "ground_state": {"method": "r²SCAN", "program": "dft", "energy_above_hull_meV_per_atom": 0, "magnetic_order": "ferromagnetic"}, "notes_on_the_results": {"notes": ["With 2% less and more volume (steps of 0.02 in ln V), and the shape and atoms relaxed, in the same magnetic order, the pressure changes by +1.21 and −1.10 GPa, which is a bulk modulus of 57.6 GPa. Each 1% of volume changes a by 0.32% and c by 0.36%.", "The integral of the spin density's size, which is 0.76 μB per atom, changes by −0.64% when squeezed and by +0.59% when stretched, so d ln m/d ln V is 0.31. The net moment changes by −0.009 and +0.004 μB per formula unit.", "The remaining notes are on the crystal's structure and ground state.", "The crystal's relaxation began in space group F-43m with 13 atoms in the primitive cell, and didn't keep that symmetry."]}, "run_times": {"this_property": ["r²SCAN relaxation in a fixed cell, 5 runs (13 atoms, 7×7×7 k-mesh, spin-polarised): from 41 s (2 steps) to 1.8 min (6 steps) on 16 vCPUs (AMD EPYC), summing to 5.7 min."]}}